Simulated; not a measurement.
{"formula": "Fe3Pd2Pt", "space_group": "Cmmm", "property": "surface energy and work function", "of": {"face": "(0 0 1)", "terminations": ["3 Fe, with Pd2Pt at 1.86 Å beneath it as cut", "Pd2Pt, with 3 Fe at 1.86 Å beneath it as cut"]}, "method": {"name": "r²SCAN on a slab", "program": "dft", "known_error": "In our r²SCAN tests on four faces of Fe and Ni, work functions were 0.25 to 1.0 eV too low, and Fe's mean surface energy matched measurement; other magnets' are untested."}, "notes": ["The slab was started in the crystal's magnetic order, and no other was tried at the face.", "The surface stress is rough: in our test on one face of a metal, it went from 0.8 to 1.9 N/m with the mesh and the thickness.", "The moments are sizes, for each element's outermost atoms, however deep those lie. Each is within a sphere whose radius is about 0.4 of its atom's shortest bond, so a change in that bond at the face changes the value by that alone.", "The cut breaks 36.1 Fe–Pd (2.67 to 2.68 Å) and 18.0 Fe–Pt (2.67 to 2.68 Å) bonds per nm², for the two new faces together.", "The slab's two sides differ, so its energy and stress are their means, and any pair of numbers is in the order of the terminations.", "The slab is bare and stoichiometric. A learned potential (PET-OMat) chose its cut and starting positions, from which r²SCAN relaxed it, with its middle held. A reconstruction may have been missed, and no other thickness was tried.", "The values leave out spin–orbit coupling.", "The remaining notes are on the crystal's structure and ground state.", "r²SCAN puts the magnetic metals Cr, Fe and Co too low in energy beside many of their compounds, so one that has been made can seem unstable, most of all where that element is among its competing phases.", "r²SCAN can give a metal moments that are too large, or that the real one lacks, and can choose the wrong order."], "values": {"mean_surface_energy_J_per_m2": 2.14, "work_function_eV": [4.21, 4.75], "mean_tensile_surface_stress_averaged_over_directions_N_per_m": 1.4, "outer_atoms_move_out_from_slab_middle_A": [{"Fe": -0.03}, {"Pd": -0.04, "Pt": -0.13}], "moment_within_spheres_of_topmost_atoms_μB": [{"Fe": 3.25, "Pd": 0.38, "Pt": 0.47}, {"Fe": 3.31, "Pd": 0.3, "Pt": 0.4}], "their_moment_within_spheres_in_the_crystal_μB": [{"Fe": 3.28, "Pd": 0.38, "Pt": 0.43}, {"Fe": 3.28, "Pd": 0.38, "Pt": 0.43}]}, "structure": {"cell": {"a": 3.846, "b": 11.532, "c": 3.723}, "sites": [["Fe", "2a", 0, 0, 0], ["Fe", "4i", 0, 0.3342, 0], ["Pd", "4j", 0, 0.1678, 0.5], ["Pt", "2c", 0.5, 0, 0.5]], "relaxed_in": "r²SCAN", "starting_structure": "a calculated one from the Alexandria database", "slab": {"atoms": 18, "thickness_A": 11.2, "surface_cell": {"a": 3.85, "b": 6.08, "gamma": 71.6}}}, "ground_state": {"method": "r²SCAN", "program": "dft", "energy_above_hull_meV_per_atom": 9, "magnetic_order": "ferromagnetic"}, "run_times": {"this_property": ["The learned potential PET-OMat, first guess at the structure, which DFT may not use (6 atoms): 10 s on 4 vCPUs (AMD EPYC).", "The learned potential PET-OMat, screening and relaxations of candidate slabs, 3 runs (at most 96 atoms): from 22 s (1 face) to 2.6 min (13 faces) on 16 vCPUs, summing to 3.5 min.", "r²SCAN relaxation in a fixed cell, 3 runs (spin-polarised, cell with vacuum): from 26 s (12 atoms, 100 k-points, 4 steps) to 3.2 min (18 atoms, 60 k-points, 8 steps) on 16 vCPUs (Intel Xeon), summing to 6.5 min.", "r²SCAN single point, 6 runs (spin-polarised): from 35 s (6 atoms, 2,430 k-points) to 3.1 min (30 atoms, 88 k-points, cell with vacuum) on 16 vCPUs (Intel Xeon), summing to 8.8 min.", "Together these used 5.0 vCPU-hours.", "These runs were for 3 cuts of its faces together."]}}